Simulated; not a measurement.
{"formula": "MgGeF4", "space_group": "C2", "property": "Raman spectrum", "method": {"name": "harmonic modes at Γ, from force constants by displacements in r²SCAN+rVV10, and Born charges and Raman tensors by perturbation theory in r²SCAN, with Placzek's formula for a powder's areas at 532 nm and 300 K, off resonance", "program": "The DFT code, with our own scripts for the modes, their symmetries and their areas", "known_error": "In our tests on 40 insulators, half of 110 measured Raman lines were met within 1.4%, and nine in ten within 7%; the line of largest area was the one that is measured strongest in 8 of 10 crystals (whose spectra we took from memory), and no efficiency was set against a measured one."}, "notes": ["Strongest means of largest area. Widths aren't calculated, and a narrow line may stand taller.", "Only a few kinds of bond are examined in naming a mode's motion, so it may also stretch others.", "Stability away from Γ wasn't calculated.", "The remaining notes are on the crystal's structure and ground state.", "The gap of a halide in r²SCAN+rVV10 is typically 25 to 35% too narrow, by our tests."], "structure": {"cell": {"a": 13.432, "b": 5.554, "c": 4.689, "beta": 110.22}, "sites": [["Mg", "2a", 0, 0, 0], ["Mg", "2b", 0, 0.4521, 0.5], ["Ge", "4c", 0.1938, 0.8059, 0.6624], ["F", "4c", 0.0592, 0.7438, 0.3224], ["F", "4c", 0.063, 0.2302, 0.3086], ["F", "4c", 0.1321, 0.9841, 0.8923], ["F", "4c", 0.1454, 0.5323, 0.8095]], "relaxed_in": "r²SCAN+rVV10", "starting_structure": "a calculated one from the Alexandria database"}, "values": {"lines_allowed_by_symmetry": 33, "strongest_line_cm-1": 61, "strongest_line_percent_of_area": 21, "strongest_line_efficiency_1e-9_per_cm_per_sr": 49, "total_efficiency_1e-9_per_cm_per_sr": 230, "lines": [{"frequency_cm-1": 61, "symmetry": "B", "area_percent_of_strongest": 100, "kinetic_energy_and_motion": "F 50%, Ge 47%"}, {"frequency_cm-1": 91, "symmetry": "B", "area_percent_of_strongest": 50, "kinetic_energy_and_motion": "F 67%, Ge 31%"}, {"frequency_cm-1": 93, "symmetry": "A", "area_percent_of_strongest": 22, "kinetic_energy_and_motion": "Ge 65%, F 31%"}, {"frequency_cm-1": 115, "symmetry": "B", "area_percent_of_strongest": 7, "kinetic_energy_and_motion": "F 90%"}, {"frequency_cm-1": 119, "symmetry": "A", "area_percent_of_strongest": 34, "kinetic_energy_and_motion": "F 51%, Ge 45%"}, {"frequency_cm-1": 127, "symmetry": "A", "area_percent_of_strongest": 9, "kinetic_energy_and_motion": "F 68%, Ge 29%"}, {"frequency_cm-1": 152, "symmetry": "A", "area_percent_of_strongest": 20, "kinetic_energy_and_motion": "F 62%, Ge 30%"}, {"frequency_cm-1": 155, "symmetry": "B", "area_percent_of_strongest": 5, "kinetic_energy_and_motion": "F 36%, Mg 33%, Ge 31%"}, {"frequency_cm-1": 172, "symmetry": "B", "area_percent_of_strongest": 1, "kinetic_energy_and_motion": "F 79%"}, {"frequency_cm-1": 191, "symmetry": "A", "area_percent_of_strongest": 23, "kinetic_energy_and_motion": "F 76%, Ge 23%"}, {"frequency_cm-1": 202, "symmetry": "B", "area_percent_of_strongest": 4, "kinetic_energy_and_motion": "F 84%, Mg 15%"}, {"frequency_cm-1": 226, "symmetry": "B", "area_percent_of_strongest": "<1", "kinetic_energy_and_motion": "F 72%, Mg 16%"}, {"frequency_cm-1": 227, "symmetry": "A", "area_percent_of_strongest": 2, "kinetic_energy_and_motion": "F 69%, Mg 31%"}, {"frequency_cm-1": 246, "symmetry": "A", "area_percent_of_strongest": 9, "kinetic_energy_and_motion": "F 84%"}, {"frequency_cm-1": 247, "symmetry": "B", "area_percent_of_strongest": 2, "kinetic_energy_and_motion": "F 60%, Mg 36%"}, {"frequency_cm-1": 255, "symmetry": "A", "area_percent_of_strongest": 8, "kinetic_energy_and_motion": "F 94%"}, {"frequency_cm-1": 272, "symmetry": "A", "area_percent_of_strongest": 8, "kinetic_energy_and_motion": "F 88%"}, {"frequency_cm-1": 276, "symmetry": "B", "area_percent_of_strongest": 1, "kinetic_energy_and_motion": "F 78%, Ge 19%"}, {"frequency_cm-1": 288, "symmetry": "A", "area_percent_of_strongest": 14, "kinetic_energy_and_motion": "F 97%"}, {"frequency_cm-1": 308, "symmetry": "B", "area_percent_of_strongest": 1, "kinetic_energy_and_motion": "F 86%"}, {"frequency_cm-1": 354, "symmetry": "B", "area_percent_of_strongest": 7, "kinetic_energy_and_motion": "F 53%, Mg 46%; stretches Mg–F"}, {"frequency_cm-1": 368, "symmetry": "B", "area_percent_of_strongest": 5, "kinetic_energy_and_motion": "Mg 76%, F 16%; stretches Mg–F"}, {"frequency_cm-1": 378, "symmetry": "A", "area_percent_of_strongest": 13, "kinetic_energy_and_motion": "F 76%; stretches Ge–F and Mg–F"}, {"frequency_cm-1": 390, "symmetry": "B", "area_percent_of_strongest": 8, "kinetic_energy_and_motion": "F 93%; stretches Mg–F"}, {"frequency_cm-1": 431, "symmetry": "A", "area_percent_of_strongest": 4, "kinetic_energy_and_motion": "F 92%; stretches Mg–F"}, {"frequency_cm-1": 435, "symmetry": "A", "area_percent_of_strongest": 10, "kinetic_energy_and_motion": "F 79%; stretches Ge–F"}, {"frequency_cm-1": 458, "symmetry": "A", "area_percent_of_strongest": 4, "kinetic_energy_and_motion": "Mg 66%, F 27%; stretches Mg–F"}, {"frequency_cm-1": 463, "symmetry": "B", "area_percent_of_strongest": 37, "kinetic_energy_and_motion": "F 77%; stretches Ge–F"}, {"frequency_cm-1": 471, "symmetry": "B", "area_percent_of_strongest": 6, "kinetic_energy_and_motion": "Mg 75%, F 23%; stretches Mg–F"}, {"frequency_cm-1": 525, "symmetry": "B", "area_percent_of_strongest": 6, "kinetic_energy_and_motion": "F 81%, Ge 16%; stretches Ge–F"}, {"frequency_cm-1": 536, "symmetry": "A", "area_percent_of_strongest": 43, "kinetic_energy_and_motion": "F 82%; stretches Ge–F"}, {"frequency_cm-1": 563, "symmetry": "B", "area_percent_of_strongest": 1, "kinetic_energy_and_motion": "F 67%, Mg 33%; stretches Mg–F"}, {"frequency_cm-1": 566, "symmetry": "A", "area_percent_of_strongest": 2, "kinetic_energy_and_motion": "F 79%, Mg 20%; stretches Mg–F"}], "optical_modes_by_where_symmetry_allows_them": {"Raman and infrared": "16A + 17B"}, "mean_electronic_permittivity": 2.41}, "ground_state": {"method": "r²SCAN+rVV10", "program": "dft", "energy_above_hull_meV_per_atom": 92, "magnetic_order": "none"}, "notes_on_the_results": {"notes": ["For the three strongest lines, the sites with at least 15% of the kinetic energy are: Ge (47%) and F2 (34%) in the B line at 61 cm⁻¹; F2 (38%) and Ge (31%) in the B line at 91 cm⁻¹; F3 (47%) and F4 (18%) in the A line at 536 cm⁻¹. An element's sites are numbered in the structure's order.", "Polar modes are given at their transverse frequencies, with only the Raman area that is scattered within about 15 cm⁻¹ of those. Their longitudinal and oblique waves scatter at other frequencies, up to 634 cm⁻¹, and are left out of the lines, the total and the shares.", "The remaining notes are on the crystal's structure and ground state.", "The crystal's relaxation began in space group P1 with 12 atoms in the primitive cell, and ended within 0.03 Å of the higher symmetry of space group C2."]}, "run_times": {"this_property": ["r²SCAN+rVV10 finite-difference Γ-point phonons with their ground state (12 atoms, 72 k-points): 3.5 min on 16 vCPUs (Intel Xeon).", "r²SCAN DFPT permittivity and Born charges with their ground state (12 atoms, 72 k-points, further k-points of its own for the field's response): 13 s on 16 vCPUs (AMD EPYC).", "r²SCAN DFPT Raman tensors and χ⁽²⁾ with their ground state (12 atoms, 36 k-points, 80-point k-mesh for the density and further k-points of its own for the field's response): 94 s on 16 vCPUs (Intel Xeon).", "Together these used 84 vCPU-minutes."]}}